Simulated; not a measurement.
{"formula": "BaCaO2", "space_group": "Pnma", "property": "orbital make-up of the electronic states", "method": {"name": "r²SCAN, with Löwdin's projections of the states", "program": "our DFT code", "known_error": "In our tests on 61 crystals, our DFT code and VASP agreed within 0.05 eV on a centre and 1 point on a share nine times in ten, but another choice of orbitals often changes a share by 10 to 60% of itself, and typically moves a centre by 0.1 eV, or by 0.3 for an early metal's d and 0.7 for a metal's p."}, "notes": ["Our DFT code projects the states on free atoms' orbitals, made orthogonal by Löwdin's method, and our own script averages over energy, so counts and shares are approximate.", "A shell's centre is the mean energy of the middle 80% of its filled states, over all its element's atoms, and its marks are the means around their 10% and 90% points. Its count includes its share of the bonds, so a formally empty shell has one too.", "What a shell has below the lowest energy that is counted, as in the 2s bands of N, O and F, is left out, so its count can be short.", "Energies are from the valence-band top, and states are counted down to −12 eV, or −17 for Ba 5p. A shell may have gaps between its marks, so its centre is a mean and needn't be a level. Weight in a distant band can pull a mark far out, and the centre too.", "The shares of the highest filled and the lowest empty state are means over any states that are degenerate with them. Those within 0.3 eV can differ, since a flatter band nearby can outweigh that state.", "The rest of the states lies in shells that aren't named, such as most elements' outer s, or in no orbital, as between the atoms. Most metals' empty p shells aren't projected on, so their neighbours' counts and shares take in part of that weight.", "The empty d shells of Ba and Ca are projected on for the shares, and not for the counts.", "The d shells of Ba and Ca are wide enough to take in part of the neighbours' states, so their weight in the filled states can be too high.", "These states are calculated without spin–orbit coupling, which would split Ba 5p.", "The remaining notes are on the crystal's structure and ground state.", "The gap in r²SCAN is typically 20 to 30% too narrow, by our tests."], "structure": {"cell": {"a": 6.256, "b": 3.713, "c": 12.127}, "sites": [["Ba", "4c", 0.0896, 0.25, 0.1421], ["Ca", "4c", 0.413, 0.25, 0.8926], ["O", "4c", 0.1561, 0.25, 0.752], ["O", "4c", 0.2158, 0.25, 0.4817]], "relaxed_in": "r²SCAN", "starting_structure": "a calculated one from the Materials Project"}, "values": {"filled_shells": {"Ba 5p": {"electrons_per_atom": 5.9, "centre_eV": -11.0, "lower_mark_eV": -11.4, "upper_mark_eV": -10.5}, "O 2p": {"electrons_per_atom": 5.4, "centre_eV": -1.11, "lower_mark_eV": -1.9, "upper_mark_eV": -0.5}}, "shares_within_0.3_eV_of_the_valence_band_top_percent": {"O 2p": 92, "Ba 5d": 3, "Ca 3d": 2, "the rest": 4}, "shares_within_0.3_eV_of_the_conduction_band_bottom_percent": {"Ba 5d": 73, "Ca 3d": 15, "O 2p": 4, "the rest": 8}, "shares_of_the_highest_filled_state_percent": {"O 2p": 94, "Ba 5d": 2, "Ca 3d": 1, "the rest": 4}, "shares_of_the_lowest_empty_state_percent": {"Ba 5d": 77, "Ca 3d": 14, "O 2p": 2, "the rest": 7}}, "ground_state": {"method": "r²SCAN", "program": "our DFT code", "energy_above_hull_meV_per_atom": 59, "magnetic_order": "none"}, "notes_on_the_results": {"notes": ["The highest energy at which Ba 5p holds most of the states is −10.42 eV, and the next band begins 8.10 eV above that."]}, "run_times": {"this_property": ["Our DFT code, r²SCAN single point with density of states, 2 runs (16 atoms, 84 k-points, 675-point k-mesh for the density of states): 20 to 23 s each on 16 vCPUs (AMD EPYC).", "Of these, the runs added for the analysis of the shells (methods run: r²SCAN) used 6.1 vCPU-minutes.", "Of these, the runs added for the analysis of the band edges (methods run: r²SCAN) used 5.3 vCPU-minutes.", "A calculation may also rest on runs that weren't added for it."]}}